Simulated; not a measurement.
{"formula": "ScNiZn", "space_group": "Cmcm", "property": "plasma frequency and Fermi velocity", "method": {"name": "r²SCAN", "program": "The DFT code and BoltzTraP2 26.3.1", "known_error": "In our tests on 28 metals, its plasma frequencies missed the measured ones by 13% in the median and were mostly too high, most of all in the magnets Fe and FeSn, at 1.7 and 2.6 times the measured."}, "notes": ["BoltzTraP2 interpolated the bands from 2552 irreducible k-points. The sums over the Fermi surface are at 300 K, without spin–orbit coupling. The plasma frequency is Drude's, unscreened. All electrons are taken to have one mean free path λ, which isn't calculated. Correlations that make electrons heavier are left out."], "values": {"plasma_frequency_eV": 4.75, "rms_fermi_velocity_1e5_m_per_s": 4.72, "resistivity_times_mean_free_path_1e-16_ohm_m2": 11.4, "lowest_plasma_frequency_eV": 4.17, "highest_plasma_frequency_eV": 5.68, "resistivity_times_mean_free_path_along_best_axis_1e-16_ohm_m2": 9.26, "resistivity_times_mean_free_path_along_worst_axis_1e-16_ohm_m2": 13.1}, "structure": {"cell": {"a": 4.041, "b": 8.914, "c": 5.082}, "sites": [["Sc", "4c", 0, 0.2943, 0.25], ["Ni", "4c", 0, 0.5894, 0.25], ["Zn", "4a", 0, 0, 0]], "relaxed_in": "r²SCAN", "starting_structure": "a calculated one, made by putting other elements into a structure from the Materials Project or the Crystallography Open Database and relaxing it with the learned potential PET-OMat"}, "ground_state": {"method": "r²SCAN", "program": "dft", "energy_above_hull_meV_per_atom": 0, "magnetic_order": "none"}, "notes_on_the_results": {"notes": ["The plasma frequency is 5.68 eV along a, 4.23 along c and 4.17 along b, with a root mean square of 4.75. On their own k-mesh, these sums have 0.59 states per eV and atom at the Fermi level.", "The resistivity times λ is 9.26 × 10⁻¹⁶ Ω m² along a, 12.7 along b and 13.1 along c, with a harmonic mean of 11.4."]}, "run_times": {"this_property": ["r²SCAN single point with band energies, 4 runs (6 atoms, 480 k-points): from 18 s to 29 s (both of those: bands at 320 k-points) on 4 vCPUs (AMD EPYC), summing to 94 s.", "r²SCAN single point with band energies, 4 runs (6 atoms, 480 k-points): from 12 s (bands at 372 k-points) to 16 s (bands at 1,276 k-points) on 16 vCPUs (AMD EPYC), summing to 55 s.", "BoltzTraP2, band interpolation and Boltzmann transport, 4 runs (6 atoms, 5 bands): from 8 s (156 irreducible k-points) to 40 s (2,552 irreducible k-points) on 4 vCPUs (AMD EPYC), summing to 65 s.", "Together these used 25 vCPU-minutes."]}}